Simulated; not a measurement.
{"formula": "NpIBrF", "space_group": "R3m", "property": "magnetic ground state among collinear orders", "method": {"name": "r²SCAN+rVV10", "program": "dft", "known_error": "On compounds of Ce, Yb and the actinides in our tests, it told rightly whether a magnet has a net moment or is an antiferromagnet in 29 of 41, and gave moments to 30 of 43 that have no magnetic order."}, "notes": ["The moments are spins alone, and a site's is that within a sphere whose radius is about 0.4 of its atom's shortest bond.", "The values with spin–orbit coupling rest on a further run, with no atom moved and the spins started along c. All the others leave it out. A small change in an actinide's spin doesn't show that the coupling matters little.", "A partly filled 5f shell has several states in r²SCAN, and a calculation can end in one that is up to 0.1 eV per atom above the lowest, with another gap and another ranking of the magnetic orders.", "The moments on neptunium are the spins alone, without the orbital moment, which opposes the spin and is usually as large or larger. The real moments on neptunium, and their order, may be quite different, or they may vanish.", "r²SCAN puts the filled 5f levels of neptunium too high and the empty ones too low, so the real gap may be much wider than r²SCAN's, as it was by 1.5 to 2 eV in our tests of three dioxides.", "With spin–orbit coupling a gap in r²SCAN+rVV10 is usually too narrow, so it needn't be nearer the real one than the gap without."], "caution": "Some of these results are doubtful; see the notes after them.", "values": {"magnetic_order": "ferromagnetic", "kind_of_order_is_decided_in_this_method": false, "net_moment_μB_per_formula_unit": 4.0, "magnetisation_T": 0.42, "site_moments_μB": {"Np": 3.51}, "with_spin_orbit": {"sizes_of_spin_moments_μB": {"Np": 3.38}, "net_spin_moment_μB_per_formula_unit": 3.88}, "without_it_on_the_same_k_points": {"sizes_of_spin_moments_μB": {"Np": 3.51}, "net_spin_moment_μB_per_formula_unit": 4.0}, "list_of_orders": [{"order": "parallel spins", "energy_meV_per_magnetic_atom": 0}, {"order": "spins opposed in none of the Np–Np pairs at 4.19 Å, none at 7.25 Å and all at 7.77 Å", "energy_meV_per_magnetic_atom": 0.1}, {"order": "spins opposed in 1/3 of the Np–Np pairs at 4.19 Å, 2/3 at 7.25 Å and 1/6 at 7.77 Å", "energy_meV_per_magnetic_atom": 3.5}, {"order": "spins opposed in 2/3 of the Np–Np pairs at 4.19 Å, 1/3 at 7.25 Å and 1/3 at 7.77 Å", "energy_meV_per_magnetic_atom": 5.6}]}, "structure": {"cell": {"a": 4.187, "c": 22.161}, "sites": [["Np", "3a", 0, 0, 0], ["I", "3a", 0, 0, 0.4335], ["Br", "3a", 0, 0, 0.2473], ["F", "3a", 0, 0, 0.6672]], "relaxed_in": "r²SCAN+rVV10", "starting_structure": "a calculated one from the Alexandria database"}, "ground_state": {"method": "r²SCAN+rVV10", "program": "dft", "energy_above_hull_meV_per_atom": 0}, "notes_on_the_results": {"notes": ["By their coarse meshes of k-points, the list's energies can be several meV off.", "The magnetic order is undecided, since the lowest states are too close to rank with confidence. One of them has opposed spins and no net moment, and the values are for another.", "This is the lowest state found from ten collinear starts. The list's distances and energies, per Np, are from rougher runs with fewer k-points, on the structure relaxed from parallel spins. With the full k-points, and relaxed only where that promised a gain, the best other state lies 0.1 meV per Np higher. The list leaves out further states, from +5.7 up."]}}